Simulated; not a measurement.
{"formula": "MgGa2O4", "space_group": "P4_122", "property": "Seebeck coefficient against doping and temperature", "of": {"carriers": "electrons"}, "method": {"name": "Boltzmann equation at a constant relaxation time, on HSE06's bands with spin–orbit coupling, as our own script fitted them to its levels and r²SCAN's", "program": "The DFT code and BoltzTraP2 26.3.1", "known_error": "In our only tests with gaps over 1 eV in r²SCAN, on three oxides and TiCoSb, whose gaps reach 2.2 eV, it fell short of all 14 measured coefficients, typically by a third."}, "notes": ["BoltzTraP2 interpolated the bands from 163 k-points that symmetry leaves distinct, and misses further points near the edges by about 2 meV.", "Each mass is that of one parabolic band with as many electrons and the same conductivity or Seebeck coefficient.", "The values without an axis are for grains of all orientations side by side.", "While one sign of carrier conducts, the coefficient depends on how the relaxation time changes with energy, and not on its length. The second set of values has scattering in proportion to the density of states, which in doped crystals missed measurements by more, nearly always falling short, and sometimes had the wrong sign.", "The highest power factor is sought among the dopings of 10¹⁷ to 10²¹ per cm³ that give the coefficient the carriers' own sign, and leave the Fermi level within 0.5 eV of the gap.", "Doping only moves the Fermi level in the static crystal's bands, which is crude at 10²¹ per cm³. Phonon drag and polarons are left out, and whether the crystal can be so doped or so heated isn't calculated.", "The remaining notes are on the crystal's structure and ground state.", "The gap in r²SCAN is typically 20 to 30% too narrow, by our tests."], "caution": "Some of these results are doubtful; see the notes after them.", "structure": {"cell": {"a": 5.849, "c": 8.264}, "sites": [["Mg", "4a", 0, 0.2448, 0], ["Ga", "4b", 0.5, 0.2427, 0], ["Ga", "4c", 0.2533, 0.2533, 0.375], ["O", "8d", 0.0106, 0.2579, 0.751], ["O", "8d", 0.258, 0.4865, 0.9899]], "relaxed_in": "r²SCAN", "starting_structure": "a calculated one from the Open Quantum Materials Database"}, "values": {"net_doping_per_cm3": [1e+18, 1e+19, 1e+20, 1e+21], "seebeck_coefficient_microvolt_per_K": {"300 K": [-341, -158, -44, null], "600 K": [-431, -238, -84, null], "900 K": [-484, -289, -119, null]}, "seebeck_coefficient_with_scattering_by_density_of_states_microvolt_per_K": {"300 K": [-292, -119, -26, null], "600 K": [-382, -192, -53, null], "900 K": [-434, -240, -80, null]}, "seebeck_coefficient_by_axis_microvolt_per_K": {"a": {"300 K": [-341, -158, -44, null], "600 K": [-431, -238, -84, null], "900 K": [-484, -289, -119, null]}, "c": {"300 K": [-341, -158, -44, null], "600 K": [-431, -238, -84, null], "900 K": [-484, -289, -119, null]}}, "conductivity_over_relaxation_time_1e18_per_ohm_m_s": {"300 K": [0.091, 0.9, 8.3, null], "600 K": [0.088, 0.88, 8.2, null], "900 K": [0.086, 0.85, 8.1, null]}, "conductivity_over_relaxation_time_by_axis_1e18_per_ohm_m_s": {"a": {"300 K": [0.091, 0.9, 8.4, null], "600 K": [0.089, 0.88, 8.3, null], "900 K": [0.086, 0.85, 8.1, null]}, "c": {"300 K": [0.09, 0.89, 8.3, null], "600 K": [0.088, 0.87, 8.2, null], "900 K": [0.085, 0.85, 8.0, null]}}, "fermi_level_above_the_conduction_band_bottom_eV": {"300 K": [-0.04, 0.04, 0.24, null], "600 K": [-0.13, 0.0, 0.23, null], "900 K": [-0.24, -0.05, 0.22, null]}, "conductivity_mass_in_electron_masses": {"300 K": [0.31, 0.31, 0.34, null], "600 K": [0.32, 0.32, 0.34, null], "900 K": [0.33, 0.33, 0.35, null]}, "seebeck_mass_in_electron_masses": {"300 K": [0.3, 0.3, 0.32, null], "600 K": [0.31, 0.31, 0.32, null], "900 K": [0.31, 0.31, 0.32, null]}, "highest_power_factor_over_relaxation_time_1e10_W_per_m_K2_s": {"300 K": 2.3, "600 K": 6.3, "900 K": 11}, "doping_at_that_power_factor_per_cm3": {"300 K": 2e+19, "600 K": 4e+19, "900 K": 8e+19}, "seebeck_coefficient_at_that_power_factor_microvolt_per_K": {"300 K": -129, "600 K": -132, "900 K": -136}, "gap_of_these_bands_eV": 4.76}, "ground_state": {"method": "r²SCAN", "program": "dft", "energy_above_hull_meV_per_atom": 0, "magnetic_order": "none"}, "notes_on_the_results": {"notes": ["The bands are r²SCAN's, corrected by a fit to HSE06's own levels at 36 k-points. Near the edges the fit misses a point that is left out of it by about 3 meV, on average.", "The bands have a gap of 4.76 eV, against a gap of 3.68 eV in r²SCAN with spin–orbit coupling.", "Within 0.3 eV of their bottom, the conduction bands have minima at Γ (one valley). Near the valence band's top the fit misses one of HSE06's own levels by 27 meV.", "A null Seebeck coefficient at one doping is where the Fermi level would lie over 0.5 eV beyond the gap, which wasn't calculated."]}, "run_times": {"this_property": ["r²SCAN+SOC single point with band energies, 7 runs (28 atoms, 36 k-points): from 16 s (bands at 3 k-points) to 68 s (bands at 59 k-points) on 16 vCPUs (AMD EPYC), summing to 4.6 min.", "Gaussian-process model of a hybrid's correction to the bands, 3 runs: 2 s each on 4 vCPUs, summing to 6 s.", "HSE06+SOC single point with band energies, 5 runs (28 atoms, 18 k-points, bands at 6 k-points, light settings): 76 s to 2.2 min each on 32 vCPUs (AMD EPYC), summing to 8.8 min.", "BoltzTraP2, band interpolation and Boltzmann transport (28 atoms, 40 bands, 163 irreducible k-points): 12 s on 4 vCPUs (AMD EPYC).", "BoltzTraP2, band interpolation and search for valleys (28 atoms, 40 bands, 163 irreducible k-points): 4 s on 4 vCPUs (AMD EPYC).", "Together these used 5.9 vCPU-hours."]}}